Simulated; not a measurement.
{"material": "amorphous SiO₂/largely crystalline HfO₂ with an oxide layer of 50% Mo and 50% Y", "family": "dipole layers between amorphous silica and largely crystalline hafnia", "design": {"dopant": "Y", "codopant": "Mo", "share": 50}, "added_cations_1e14_per_cm2": {"Mo": 3.63, "Y": 3.63}, "method": "Learned potentials made this structure. NEP89 quenched the two films, and PET-MAD relaxed them, and then, with every mass set to 25 u, melted the middle of the stack at 5000 K, held it at 3200 K for 4.5 ps, cooled it to 1400 K in 9 ps and then to 100 K, and relaxed it. r²SCAN at 500 eV (PAW, Γ point, dipole correction) then relaxed it for up to 12 steps, towards 0.12 eV/Å. Atoms tagged 0 stayed where the potentials put them, and those tagged 2 moved as one body. The undoped stacks' and crystalline oxides' values were calculated beforehand in the DFT code, with the same PAW files. A threshold shift is the vacuum step of a blank, which is the same stack with a layer of HfO₂, less this stack's.", "check_against_measurements": "This method missed its check: for six elements, differences between mean shifts were 0.32 V off, where 0.25 was allowed and predicting no change gives 0.44. That supports a large change's direction, and not its size. The other quantities are unchecked. No measured shift was compared for Mo. Measured with Y alone, in other stacks: −0.14 V for 0.1 nm of its oxide, and −0.22 V for 0.7 nm (Zheng et al., IEEE Transactions on Electron Devices, 2022).", "limits": "There is no silicon channel, gate metal or fixed charge, and the layer was put at the interface by hand. The potentials have no explicit long-range electrostatics. PET-MAD's energies favour large dipoles more than r²SCAN's do, so it probably exaggerates differences between layers. The slab's free faces can set its gap. The melt's height is fixed by an assumed volume for each oxide, which the added thickness mostly repeats.", "note": "This is one small glass. Its step scatters from glass to glass by 0.6 to 1.2 V, depending on the layer, so only the mean of many is a prediction. A state's shares are as the DFT code divides it among the atoms, and another division would give other shares.", "zero_of_the_shifts": "The blank only adds HfO₂ to HfO₂, which should shift nothing, yet its vacuum step lies 0.26 ± 0.05 V from that of the stack with no layer, for an unknown cause. So the zero of these shifts is unsure by about that much, and those from the blank were mostly more negative than the measured ones. This layer's mean shift is negative from the blank and positive from the stack with no layer, so the calculation doesn't show which way it moves a threshold.", "threshold_shift_of_all_cells_V": {"mean": -0.226, "standard_error": 0.074, "cells": 128, "mean_from_the_stack_with_no_layer": 0.039}, "r2SCAN": {"vacuum_step_hafnia_less_silica_eV": -0.495, "slab_gap_eV": 2.241, "highest_filled_state_shares": {"Si": 0.0, "O": 0.95, "Hf": 0.05, "Mo": 0.0, "Y": 0.0}, "lowest_empty_state_shares": {"Si": 0.02, "O": 0.4, "Hf": 0.0, "Mo": 0.57, "Y": 0.01}, "threshold_shift_V": -1.106, "largest_force_left_eV_per_angstrom": 0.119, "dopants": {"Mo": {"effective_coordination_number": 4.04, "oxygen_bond_angstrom": 1.794, "share_of_its_oxygens_on_Si": 0.18, "share_of_its_oxygens_on_Hf": 0.41}, "Y": {"effective_coordination_number": 5.61, "oxygen_bond_angstrom": 2.249, "share_of_its_oxygens_on_Si": 0.05, "share_of_its_oxygens_on_Hf": 0.73}}, "Si_O_Si_bridges": 46, "oxygens_on_one_Si": 4, "O_O_bonds": 0}, "structure_from_the_learned_potentials": {"cell_angstrom": [10.5, 10.5, 30.0], "elements": "Si Si Si Si O Si O O O O O O O O Si O Si O O O O Si Si O Si O Si Si O Si O Si O O Si O O Si Si O Si O O O Si O Si O O O O O O O O Si O O O Si O O O O O O Si O O O Si O O O O Hf Hf Hf O O Hf O Hf O Hf O O Hf O O Hf Hf O O Hf Hf O O Hf Hf O O O O Hf O O Hf O Hf O O Hf O O O O O O O Hf O O O O Hf Hf O O O O O Hf Hf O O O O O O O O Hf Hf O O O O O O Mo O Y O O Y O O O Mo O Y Mo O O O O Y O Mo", "tags": "10110101010010101001100110010000001010010001110011011111001011010101111012222222211112211112212111111122111221212121221211121121221112221212222211111111111111111111111111", "positions_angstrom": [[5.3, 9.984, 11.673], [0.029, 0.477, 6.229], [4.909, 2.482, 12.157], [1.3, 1.058, 9.841], [0.359, 4.674, 5.59], [9.339, 2.6, 11.051], [9.82, 3.483, 7.612], [8.65, 1.242, 11.695], [0.684, 6.24, 7.799], [6.876, 9.669, 11.864], [0.181, 1.954, 5.577], [3.672, 9.9, 7.881], [10.186, 7.593, 10.055], [10.15, 7.222, 5.601], [4.506, 3.916, 9.524], [7.643, 7.976, 5.678], [10.305, 6.229, 9.153], [6.54, 6.491, 7.477], [8.519, 3.264, 5.309], [4.99, 10.29, 10.112], [1.419, 8.337, 12.07], [5.299, 6.483, 8.488], [2.772, 0.63, 7.28], [3.417, 2.749, 12.824], [8.354, 10.156, 11.362], [7.267, 3.893, 7.531], [9.726, 9.904, 8.75], [2.1, 5.158, 10.945], [4.418, 3.445, 7.98], [9.18, 8.419, 6.105], [9.658, 9.838, 5.429], [4.358, 3.107, 6.41], [4.987, 6.878, 5.398], [2.139, 1.494, 8.508], [0.006, 4.915, 12.876], [1.559, 10.446, 6.437], [2.598, 0.178, 14.189], [0.732, 6.16, 6.169], [6.57, 6.749, 5.888], [5.249, 7.973, 9.095], [3.713, 6.039, 6.061], [9.44, 8.628, 7.724], [3.912, 6.239, 7.665], [5.117, 2.838, 10.597], [4.21, 9.202, 9.203], [2.764, 4.988, 16.201], [8.556, 4.02, 8.486], [9.779, 0.637, 7.673], [5.072, 0.896, 12.462], [0.05, 4.816, 14.444], [2.232, 6.563, 5.668], [0.259, 2.175, 10.34], [5.391, 5.288, 9.58], [9.419, 9.12, 12.021], [8.393, 3.152, 9.839], [10.386, 7.859, 11.679], [7.074, 5.351, 5.238], [8.817, 5.601, 8.809], [9.537, 3.807, 12.107], [9.993, 3.36, 6.0], [0.739, 5.301, 10.087], [2.281, 0.76, 11.156], [3.708, 4.437, 5.713], [0.593, 10.116, 9.588], [3.584, 1.677, 6.321], [1.537, 4.63, 12.351], [7.146, 3.866, 5.906], [3.02, 4.136, 10.112], [2.878, 8.668, 9.93], [8.462, 10.024, 9.744], [2.891, 8.076, 11.429], [5.812, 2.971, 5.676], [0.585, 5.525, 21.086], [0.718, 6.644, 24.709], [7.722, 6.644, 24.702], [4.221, 0.025, 23.232], [5.97, 2.69, 24.332], [7.721, 0.027, 23.233], [5.971, 4.16, 22.939], [9.473, 6.689, 22.746], [9.47, 2.689, 24.339], [4.401, 10.266, 16.862], [6.356, 6.487, 17.108], [7.731, 0.476, 21.018], [0.531, 4.282, 19.474], [5.972, 6.688, 22.746], [9.472, 4.161, 22.948], [7.65, 4.337, 19.144], [0.458, 9.749, 17.096], [4.252, 2.682, 20.452], [4.569, 8.922, 18.364], [7.721, 5.275, 23.229], [7.717, 3.837, 24.759], [4.508, 8.092, 20.217], [0.721, 5.277, 23.235], [5.729, 1.413, 20.651], [8.139, 9.886, 17.115], [0.683, 8.104, 20.642], [9.668, 1.544, 20.707], [2.58, 1.648, 20.516], [2.456, 8.426, 18.423], [9.548, 9.183, 14.853], [2.468, 1.441, 22.749], [2.47, 9.413, 22.948], [0.707, 9.572, 19.25], [0.774, 0.232, 21.061], [2.23, 0.486, 18.855], [0.719, 0.027, 23.235], [5.973, 1.438, 22.749], [5.921, 6.734, 20.669], [2.467, 6.692, 22.751], [1.979, 5.782, 18.826], [4.221, 5.276, 23.23], [6.038, 5.667, 18.923], [4.222, 6.642, 24.705], [7.568, 4.742, 17.144], [9.47, 9.412, 22.943], [4.222, 3.835, 24.757], [9.461, 8.31, 18.823], [5.972, 9.41, 22.942], [7.827, 9.546, 19.285], [9.41, 5.617, 19.003], [0.863, 2.767, 20.847], [0.72, 1.395, 24.71], [7.668, 5.391, 21.011], [9.485, 6.959, 20.528], [2.471, 2.689, 24.335], [9.241, 3.136, 19.579], [7.719, 9.086, 24.76], [0.718, 9.087, 24.76], [4.132, 0.249, 21.135], [4.312, 5.629, 21.171], [2.277, 6.768, 17.206], [2.47, 7.94, 24.336], [4.221, 9.084, 24.759], [0.721, 3.838, 24.762], [0.451, 4.143, 17.345], [7.721, 1.395, 24.708], [0.648, 1.814, 13.23], [4.22, 1.393, 24.704], [2.471, 4.162, 22.946], [9.47, 1.44, 22.752], [5.971, 7.938, 24.332], [9.47, 7.939, 24.332], [5.521, 5.285, 15.45], [9.52, 0.296, 19.182], [6.475, 8.174, 18.268], [8.0, 4.736, 14.416], [8.175, 7.248, 16.363], [3.033, 6.467, 11.262], [2.215, 3.444, 16.931], [3.804, 2.46, 16.929], [2.588, 6.95, 20.59], [10.053, 6.46, 12.428], [1.485, 2.24, 15.862], [5.71, 1.496, 17.328], [0.445, 7.192, 16.512], [5.907, 0.033, 19.06], [4.362, 7.265, 17.075], [2.212, 1.323, 12.932], [2.176, 3.136, 18.763], [9.562, 5.417, 16.202], [6.489, 4.015, 14.688], [5.881, 3.461, 13.021], [6.629, 2.5, 15.58], [7.687, 8.06, 20.694], [6.595, 2.599, 19.097], [2.338, 0.322, 16.574], [4.203, 8.826, 12.144], [9.42, 8.784, 16.474]]}, "structure_after_r2SCAN": {"cell_angstrom": [10.5, 10.5, 30.0], "elements": "Si Si Si Si O Si O O O O O O O O Si O Si O O O O Si Si O Si O Si Si O Si O Si O O Si O O Si Si O Si O O O Si O Si O O O O O O O O Si O O O Si O O O O O O Si O O O Si O O O O Hf Hf Hf O O Hf O Hf O Hf O O Hf O O Hf Hf O O Hf Hf O O Hf Hf O O O O Hf O O Hf O Hf O O Hf O O O O O O O Hf O O O O Hf Hf O O O O O Hf Hf O O O O O O O O Hf Hf O O O O O O Mo O Y O O Y O O O Mo O Y Mo O O O O Y O Mo", "tags": "10110101010010101001100110010000001010010001110011011111001011010101111012222222211112211112212111111122111221212121221211121121221112221212222211111111111111111111111111", "positions_angstrom": [[5.276, 9.973, 11.672], [0.029, 0.477, 6.229], [4.904, 2.469, 12.182], [1.298, 1.052, 9.842], [0.359, 4.674, 5.59], [9.332, 2.593, 11.047], [9.82, 3.483, 7.612], [8.645, 1.233, 11.684], [0.684, 6.24, 7.799], [6.858, 9.677, 11.85], [0.181, 1.954, 5.577], [3.672, 9.9, 7.881], [10.201, 7.582, 10.051], [10.15, 7.222, 5.601], [4.505, 3.908, 9.533], [7.643, 7.976, 5.678], [10.309, 6.217, 9.155], [6.54, 6.491, 7.477], [8.519, 3.264, 5.309], [4.967, 10.284, 10.114], [1.406, 8.335, 12.068], [5.299, 6.483, 8.488], [2.772, 0.63, 7.28], [3.409, 2.759, 12.823], [8.342, 10.151, 11.356], [7.267, 3.893, 7.531], [9.726, 9.904, 8.75], [2.085, 5.137, 10.95], [4.418, 3.445, 7.98], [9.18, 8.419, 6.105], [9.658, 9.838, 5.429], [4.358, 3.107, 6.41], [4.987, 6.878, 5.398], [2.139, 1.494, 8.508], [-0.012, 4.902, 12.889], [1.559, 10.446, 6.437], [2.551, 0.151, 14.151], [0.732, 6.16, 6.169], [6.57, 6.749, 5.888], [5.244, 7.971, 9.096], [3.713, 6.039, 6.061], [9.44, 8.628, 7.724], [3.912, 6.239, 7.665], [5.112, 2.837, 10.617], [4.198, 9.194, 9.204], [2.554, 4.674, 16.241], [8.556, 4.02, 8.486], [9.779, 0.637, 7.673], [5.01, 0.87, 12.463], [0.015, 4.812, 14.453], [2.232, 6.563, 5.668], [0.245, 2.162, 10.326], [5.391, 5.283, 9.575], [9.404, 9.106, 12.004], [8.387, 3.144, 9.83], [10.375, 7.846, 11.679], [7.074, 5.351, 5.238], [8.817, 5.601, 8.809], [9.532, 3.802, 12.091], [9.993, 3.36, 6.0], [0.732, 5.271, 10.075], [2.279, 0.754, 11.142], [3.708, 4.437, 5.713], [0.594, 10.109, 9.58], [3.584, 1.677, 6.321], [1.518, 4.615, 12.352], [7.146, 3.866, 5.906], [3.017, 4.13, 10.111], [2.866, 8.645, 9.92], [8.456, 10.021, 9.736], [2.873, 8.06, 11.424], [5.812, 2.971, 5.676], [0.311, 5.214, 21.06], [0.455, 6.325, 24.692], [7.459, 6.325, 24.684], [3.958, -0.294, 23.214], [5.708, 2.37, 24.314], [7.458, -0.292, 23.216], [5.708, 3.841, 22.922], [9.21, 6.37, 22.729], [9.207, 2.37, 24.321], [4.157, 9.943, 16.837], [6.123, 6.234, 17.07], [7.475, 0.162, 20.994], [0.269, 3.96, 19.47], [5.709, 6.369, 22.729], [9.208, 3.841, 22.93], [7.389, 4.024, 19.09], [0.229, 9.475, 17.08], [3.99, 2.37, 20.452], [4.325, 8.627, 18.361], [7.458, 4.956, 23.211], [7.454, 3.518, 24.742], [4.283, 7.766, 20.2], [0.458, 4.958, 23.217], [5.464, 1.101, 20.637], [7.918, 9.599, 17.101], [0.427, 7.792, 20.617], [9.401, 1.23, 20.693], [2.318, 1.34, 20.517], [2.221, 8.12, 18.43], [9.302, 8.862, 14.84], [2.204, 1.121, 22.732], [2.207, 9.094, 22.93], [0.462, 9.27, 19.236], [0.514, -0.081, 21.044], [1.98, 0.184, 18.839], [0.456, -0.292, 23.217], [5.71, 1.118, 22.731], [5.669, 6.391, 20.66], [2.204, 6.372, 22.733], [1.703, 5.489, 18.803], [3.958, 4.957, 23.213], [5.832, 5.394, 18.871], [3.96, 6.323, 24.687], [7.28, 4.394, 17.032], [9.207, 9.092, 22.925], [3.959, 3.516, 24.74], [9.216, 8.012, 18.806], [5.709, 9.09, 22.925], [7.577, 9.238, 19.261], [9.136, 5.31, 18.943], [0.594, 2.449, 20.837], [0.457, 1.076, 24.692], [7.395, 5.042, 20.98], [9.236, 6.647, 20.492], [2.208, 2.37, 24.317], [8.967, 2.834, 19.588], [7.456, 8.767, 24.742], [0.455, 8.768, 24.743], [3.873, -0.07, 21.102], [4.054, 5.306, 21.143], [2.055, 6.479, 17.198], [2.206, 7.62, 24.318], [3.958, 8.765, 24.741], [0.458, 3.518, 24.744], [0.18, 3.793, 17.352], [7.458, 1.075, 24.691], [0.656, 1.857, 13.19], [3.957, 1.074, 24.686], [2.208, 3.843, 22.928], [9.207, 1.121, 22.735], [5.708, 7.619, 24.314], [9.207, 7.619, 24.315], [5.425, 5.15, 15.345], [9.274, -0.003, 19.16], [6.24, 7.918, 18.208], [8.024, 4.345, 14.487], [7.974, 6.947, 16.379], [3.007, 6.453, 11.262], [1.962, 3.143, 16.962], [3.522, 2.095, 16.931], [2.344, 6.645, 20.571], [10.047, 6.446, 12.415], [1.207, 1.951, 15.887], [5.454, 1.18, 17.299], [0.222, 6.926, 16.539], [5.65, -0.268, 19.045], [4.128, 6.969, 17.072], [2.212, 1.328, 12.92], [1.95, 2.851, 18.791], [9.376, 5.145, 16.226], [6.448, 3.795, 14.82], [5.906, 3.354, 13.081], [6.36, 2.196, 15.579], [7.429, 7.734, 20.654], [6.323, 2.303, 19.074], [2.119, 0.064, 16.561], [4.192, 8.8, 12.135], [9.201, 8.495, 16.472]]}, "run_times": ["melt and quench of 2 cells with the learned potential PET-MAD, 64 runs (170 atoms): 2,051 to 5,493 s each on 4 vCPUs (AMD EPYC, Intel Xeon).", "r²SCAN relaxation, 128 runs (170 atoms): 131 to 1,350 s each on 16 vCPUs (AMD EPYC, Intel Xeon).", "HSE06 single point, 4 runs (170 atoms): 487 to 845 s each on 16 vCPUs (AMD EPYC, Intel Xeon)."]}